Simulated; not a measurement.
{"formula": "MnWO4", "space_group": "P2/c", "property": "relaxed structure and ground state", "method": {"name": "AM05", "program": "VASP 6.6.1", "in_general": "The crystal is relaxed with density functional theory in VASP, a plane-wave PAW code, using AM05, a GGA functional, with spin. DFT starts from a learned potential's guess (PET-MAD or PET-OMat) where that lies near the starting structure, and from the starting structure too where the guess goes far. A few collinear magnetic orders are tried wherever a moment survives, and the relaxation keeps the starting symmetry unless such an order lowers it. All this is at 0 K, for perfectly ordered crystals, without zero-point energy, spin–orbit coupling, a Hubbard U or long-range dispersion forces. VASP gives the energies, forces and stresses, and our own optimiser moves the atoms and the cell, with the stress corrected for the finite cutoff."}, "structure": {"cell": {"a": 4.724, "b": 5.721, "c": 4.968, "beta": 91.13}, "sites": [["Mn", "2e", 0, 0.1753, 0.25], ["W", "2f", 0.5, 0.6767, 0.25], ["O", "4g", 0.242, 0.1259, 0.5998], ["O", "4g", 0.2846, 0.393, 0.0631]], "relaxed_in": "AM05", "starting_structure": "a measured one from the Crystallography Open Database", "before_relaxation": {"space_group": "P2/c", "cell": {"a": 4.828, "b": 5.761, "c": 4.997, "beta": 91.14}, "sites": [["Mn", "2e", 0, 0.1849, 0.25], ["W", "2f", 0.5, 0.68, 0.25], ["O", "4g", 0.25, 0.125, 0.608], ["O", "4g", 0.289, 0.398, 0.059]]}}, "values": {"volume_Å3_per_atom": 11.19, "density_g_per_cm3": 7.49, "band_gap_eV": 1.14, "least_direct_gap_eV": 1.3, "magnetic_order": "antiferromagnetic", "net_spin_moment_μB_per_formula_unit": 0.0, "largest_atomic_spin_moment_μB": 3.88}, "measured": ["Measured at an unlisted temperature: a = 4.828 Å, b = 5.761 Å, c = 4.997 Å and β = 91.14° (Zeitschrift für Kristallographie 207, 193, 1993; COD 9013908). The relaxed volume is 3.4% smaller. In the measured cell, the relaxed fractional coordinates put every atom within 0.06 Å of its measured place."], "notes_on_the_results": {"notes": ["Relaxed MnWO₄: space group P2/c, 12 atoms in the primitive cell, 11.19 Å³ per atom, 7.49 g/cm³", "Neighbours: Mn has 6 O (2 at 2.07, 2 at 2.08 and 2 at 2.21 Å) [MnO₆ octahedron, angles 77 to 106°]. W has 6 O (2 at 1.81, 2 at 1.92 and 2 at 2.12 Å) [WO₆ octahedron, uneven bonds, angles 75 to 103°]. O1 has 1 W at 1.81 Å and 2 Mn at 2.08 and 2.21 Å. O2 has 2 W at 1.92 and 2.12 Å and 1 Mn at 2.07 Å. The shortest Mn–Mn distance is 3.19 Å, W–W 3.20 Å and Mn–W 3.50 Å.", "Elemental O couldn't be calculated in AM05, so there is no formation energy.", "Magnetism: antiferromagnetic, with no net moment. Spins are parallel out to 4.47 Å, and opposed in all of the Mn–Mn pairs at 4.72 Å and in none at 4.97 Å. The spins form alternating (100) layers, 4.7 Å apart. The moments within atomic spheres, whose radii are about 0.4 of each atom's shortest bond and so grow with it, are Mn ±3.88 μB.", "This is the lowest state found from 14 collinear starts. On the structure relaxed from parallel spins, rougher runs with fewer k-points give the states these energies in meV per Mn, by the share of Mn–Mn pairs that are opposed: this order (none at 3.21 Å and all at 4.75 Å), −49; half at 3.21 Å and none at 4.75 Å, −45; all at 3.21 Å and all at 4.75 Å, −44; half at 3.21 Å and all at 4.75 Å, −44; parallel, 0. With each relaxed and with the full k-points, this state lies 52 meV per Mn below parallel spins. The list leaves out further states, from −43 up.", "Band gap (AM05): 1.14 eV, indirect. The least direct gap is 1.30 eV. That is in the zone of the magnetic cell, which is twice as large as the crystal's primitive cell and folds its bands."]}, "run_times": {"this_calculation": ["VASP, AM05 single point, 10 runs (12 atoms, spin-polarised): from 39 s (36 k-points, light settings) to 3.5 min (192 k-points) on 16 vCPUs, summing to 16 min.", "VASP, AM05 single point, 13 runs (spin-polarised): from 1.8 min (24 atoms, 32 k-points, light settings) to 74 min (48 atoms, 16 k-points, light settings) on 32 vCPUs, summing to 3.1 h.", "The learned potential PET-OMat, finite-difference Hessian to precondition DFT's relaxation, 3 runs: from 9 s to 13 s (both of those: 12 atoms) on 4 vCPUs (AMD EPYC), summing to 33 s.", "VASP, AM05 relaxation, 2 runs (12 atoms, spin-polarised): 3.5 min (36 k-points, 5 steps) and 4.5 min (72 k-points, 3 steps) on 16 vCPUs.", "VASP, AM05 relaxation (24 atoms, 16 k-points, spin-polarised, 4 steps): 7.0 min on 32 vCPUs (AMD EPYC).", "VASP, AM05 single point with band energies (24 atoms, 72 k-points, bands at 150 k-points, spin-polarised): 24 min on 32 vCPUs (AMD EPYC).", "Together these used 123 vCPU-hours."]}}